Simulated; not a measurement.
{"formula": "BiIrS2", "space_group": "P3m1", "property": "relaxed structure and formation energy", "method": {"name": "r²SCAN+rVV10", "program": "dft", "known_error": "On layered crystals in our tests, it missed measured formation enthalpies by 0.08 eV per atom and volumes by 1.9% on average. Its competing phases and elements may have used any of our builds. Put on one zero, their energies agreed within 0.13 meV per atom in nine of ten, but about one magnetic run in fifty ended in another state."}, "notes": ["A learned potential took the relaxation's first steps, and DFT finished it. No distortion of lower symmetry was looked for, except any that an order of spins or orbitals brings, so the crystal may be unstable against one.", "The values with spin–orbit coupling rest on a further run, with no atom moved. All the others leave it out.", "The hull is built from a list of measured and predicted phases of these elements, in the same method. Most of those were relaxed by a learned potential and then loosely by DFT, which in a few left the potential's cell as it was.", "In our tests the cohesive energies of 22 transition metals missed by 0.4 eV per atom on average, and a compound carries its elements' errors in proportion.", "Without spin–orbit coupling, which lowers free atoms of Tl, Pb, Bi and Po, the cohesive energy is too high.", "The states at the Fermi level are averaged over about 0.1 eV.", "A label such as S1 counts that element's sites, in the structure's order.", "The formation energy is relative to rhombohedral Bi, fcc Ir and orthorhombic S₈.", "Our list of phases has no other structure of this formula, so none was compared."], "structure": {"cell": {"a": 3.54, "c": 7.868}, "sites": [["Bi", "1a", 0, 0, 0], ["Ir", "1b", "1/3", "2/3", 0.4848], ["S", "1a", 0, 0, 0.3396], ["S", "1c", "2/3", "1/3", 0.6419]], "relaxed_in": "r²SCAN+rVV10", "before_relaxation": {"source": "a calculated one from the Alexandria database", "space_group": "P3m1", "cell": {"a": 3.58, "c": 7.967}, "sites": [["Bi", "1a", 0, 0, 0], ["Ir", "1b", "1/3", "2/3", 0.4832], ["S", "1a", 0, 0, 0.3407], ["S", "1c", "2/3", "1/3", 0.6374]]}}, "values": {"formation_energy_eV_per_atom": -0.369, "energy_above_hull_meV_per_atom": 81, "cohesive_energy_eV_per_atom": 4.44, "band_gap_eV": 0.0, "states_at_fermi_level_per_eV_per_atom": 0.16, "unenhanced_sommerfeld_coefficient_mJ_per_K2_per_mol_of_atoms": 0.37, "density_g_per_cm3": 9.05, "volume_Å3_per_atom": 21.34, "magnetic_order": "none", "formation_energy_with_spin_orbit_eV_per_atom": -0.367, "band_gap_with_spin_orbit_eV": 0.0, "states_at_fermi_level_with_spin_orbit_per_eV_per_atom": 0.19, "dimensions_of_bonding": 2, "is_polar": true, "nearest_neighbours_Å": {"Ir–S": 2.34, "Bi–S": 2.67}, "neighbours": {"Bi": "1 S at 2.67 Å [3 more S at 3.48 Å]", "Ir": "6 S (3 at 2.34 and 3 at 2.39 Å) [IrS₆ octahedron, angles 83 to 98°]", "S1": "3 Ir at 2.34 Å and 1 Bi at 2.67 Å", "S2": "3 Ir at 2.39 Å"}, "shortest_distances_of_other_pairs_Å": {"Bi–Bi": 3.54, "Ir–Ir": 3.54}, "lowest_mixture_of_other_formulas": [{"formula": "BiIrS", "space_group": "P2_13", "share_of_atoms": 0.397, "formation_energy_eV_per_atom": -0.363, "structure_is_from": "the Materials Project"}, {"formula": "BiIr4S8", "space_group": "C2", "share_of_atoms": 0.382, "formation_energy_eV_per_atom": -0.54, "structure_is_by_analogy": true}, {"formula": "Bi2S3", "space_group": "Pnma", "share_of_atoms": 0.221, "formation_energy_eV_per_atom": -0.454, "structure_is_from": "the Materials Project"}], "energy_above_that_mixture_meV_per_atom": 81}, "notes_on_the_results": {"notes": ["Through its 6 S, Ir shares edges with 6 Ir. That count leaves out Bi.", "The strongest bonds, judged by their lengths, form layers, and the shortest contact between those is Bi–S at 3.48 Å.", "No lower state came from starting with parallel spins."]}, "run_times": {"relaxation_and_ground_state": ["The learned potential PET-MAD, first guess at the structure, which DFT may not use (4 atoms): 19 s on 4 vCPUs (Intel Xeon).", "r²SCAN+rVV10 single point, 4 runs (4 atoms): from 5 s (144 k-points, spin-polarised) to 11 s (450 k-points, spin-polarised, light settings) on 4 vCPUs, summing to 30 s.", "r²SCAN+rVV10 relaxation (4 atoms, 540 k-points, 8 steps): 21 s on 4 vCPUs (Intel Xeon).", "r²SCAN+rVV10 relaxation (4 atoms, 3,087 k-points, 7 steps): 18 s on 16 vCPUs (Intel Xeon).", "r²SCAN+rVV10 single point with band energies (4 atoms, 605 k-points, bands at 323 k-points): 20 s on 4 vCPUs (Intel Xeon).", "r²SCAN+rVV10 single point with density of states (4 atoms, 1,944 k-points): 11 s on 16 vCPUs (Intel Xeon).", "r²SCAN+rVV10+SOC single point with density of states (4 atoms, 1,944 k-points): 38 s on 16 vCPUs (Intel Xeon).", "Together these used 24 vCPU-minutes."]}}